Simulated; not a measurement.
{"formula": "CaRuIrAs2", "space_group": "I-4m2", "property": "orbital make-up of the electronic states", "method": {"name": "r²SCAN, with Löwdin's projections of the states", "program": "our DFT code", "known_error": "In our tests on 61 crystals, our DFT code and VASP agreed within 0.05 eV on a centre and 1 point on a share nine times in ten, but another choice of orbitals often changes a share by 10 to 60% of itself, and typically moves a centre by 0.1 eV, or by 0.3 for an early metal's d and 0.7 for a metal's p."}, "notes": ["Our DFT code projects the states on free atoms' orbitals, made orthogonal by Löwdin's method, and our own script averages over energy, so counts and shares are approximate.", "A shell's centre is the mean energy of the middle 80% of its filled states, over all its element's atoms, and its marks are the means around their 10% and 90% points. Its count includes its share of the bonds, so a formally empty shell has one too.", "Energies are from the Fermi level, and states are counted down to −12 eV, or −17 for As 4s and As 4p. A shell may have gaps between its marks, so its centre is a mean and needn't be a level. Weight in a distant band can pull a mark far out, and the centre too.", "Densities of states are of both spins, and are converged to about 5%, except beside narrow peaks and in dips. Those at the Fermi level are averaged over about 0.1 eV, so beside a steep edge they take in its tail.", "The rest of the states lies in shells that aren't named, such as most elements' outer s, or in no orbital, as between the atoms. Most metals' empty p shells aren't projected on, so their neighbours' counts and shares take in part of that weight.", "The empty d shell of Ca is projected on for the shares, and not for the counts.", "The d shell of Ca is wide enough to take in part of the neighbours' states, so its weight at the Fermi level can be too high.", "These states are calculated without spin–orbit coupling, which would split Ir 5d."], "structure": {"cell": {"a": 4.099, "c": 11.176}, "sites": [["Ca", "2a", 0, 0, 0], ["Ru", "2c", 0, 0.5, 0.25], ["Ir", "2d", 0, 0.5, 0.75], ["As", "4e", 0, 0, 0.3668]], "relaxed_in": "r²SCAN", "starting_structure": "a calculated one from the Alexandria database"}, "values": {"filled_shells": {"Ru 4d": {"electrons_per_atom": 7.4, "centre_eV": -2.75, "lower_mark_eV": -5.5, "upper_mark_eV": -1.0}, "Ir 5d": {"electrons_per_atom": 8.0, "centre_eV": -3.54, "lower_mark_eV": -5.9, "upper_mark_eV": -1.4}, "As 4s": {"electrons_per_atom": 1.7, "centre_eV": -12.23, "lower_mark_eV": -13.3, "upper_mark_eV": -5.5}, "As 4p": {"electrons_per_atom": 3.7, "centre_eV": -4.88, "lower_mark_eV": -6.8, "upper_mark_eV": -1.7}}, "states_at_the_fermi_level_per_eV_per_atom": 0.37, "mean_states_per_eV_per_atom_in_ranges_from_the_fermi_level": {"−1.5 to 0 eV": 0.53, "−0.3 to 0 eV": 0.35, "0 to 0.3 eV": 0.34, "0 to 1.5 eV": 0.6}, "shares_at_the_fermi_level_percent": {"Ru 4d": 25, "As 4p": 25, "Ca 3d": 18, "Ir 5d": 14, "As 4s": 4, "the rest": 14}, "states_at_the_fermi_level_per_eV_per_atom_of_its_element": {"Ca 3d": 0.32, "Ru 4d": 0.46, "Ir 5d": 0.26, "As 4s": 0.039, "As 4p": 0.23}}, "ground_state": {"method": "r²SCAN", "program": "our DFT code", "energy_above_hull_meV_per_atom": 32, "magnetic_order": "none"}, "notes_on_the_results": {"notes": ["Within 1.5 eV of the Fermi level the density of states, per eV and atom and averaged over about 0.1 eV, is highest (1.16) at +0.95 eV. It stays above half of that from +0.73 to +1.33 eV. Within 1.5 eV of the Fermi level it is lowest (0.32) at −0.40 eV."]}, "run_times": {"this_property": ["Our DFT code, r²SCAN single point with density of states, 2 runs (5 atoms, 9×9×9 k-mesh, 17×17×17 k-mesh for the density of states): 61 to 77 s each on 4 vCPUs (AMD EPYC).", "Of these, the runs added for the analysis of the shells (methods run: r²SCAN) used 5.1 vCPU-minutes.", "Of these, the runs added for the analysis of the Fermi level (methods run: r²SCAN) used 4.1 vCPU-minutes.", "A calculation may also rest on runs that weren't added for it."]}}